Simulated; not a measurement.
{"formula": "BaAlH5", "space_group": "Pna2_1", "property": "relaxed structure and formation energy", "method": {"name": "r²SCAN", "program": "dft", "known_error": "On compounds other than oxides and halides in our tests, it missed measured formation enthalpies by 0.06 eV per atom and volumes by 1.6% on average. Its competing phases and elements may have used any of our builds. Put on one zero, their energies agreed within 0.13 meV per atom in nine of ten, but about one magnetic run in fifty ended in another state."}, "notes": ["A learned potential took the relaxation's first steps, and DFT finished it. No distortion of lower symmetry was looked for, except any that an order of spins or orbitals brings, so the crystal may be unstable against one.", "The hull is built from a list of measured and predicted phases of these elements, in the same method. Most of those were relaxed by a learned potential and then loosely by DFT, which in a few left the potential's cell as it was.", "The formation energy leaves out zero-point energy, which matters with so much hydrogen.", "A label such as H1 counts that element's sites, in the structure's order.", "The formation energy is relative to bcc Ba, fcc Al and H₂ molecules.", "The gap in r²SCAN is typically 20 to 30% too narrow, by our tests."], "values": {"formation_energy_eV_per_atom": -0.442, "energy_above_hull_meV_per_atom": 0, "cohesive_energy_eV_per_atom": 2.91, "band_gap_eV": 3.18, "gap_is_direct": false, "least_direct_gap_eV": 3.32, "density_g_per_cm3": 3.43, "volume_Å3_per_atom": 11.72, "magnetic_order": "none", "dimensions_of_bonding": 3, "is_polar": true, "nearest_neighbours_Å": {"Al–H": 1.69, "Ba–H": 2.65}, "neighbours": {"Ba": "14 H at 2.65 to 3.05 Å", "Al": "6 H at 1.69 to 1.81 Å [AlH₆ octahedron, angles 78 to 97°]", "H1": "2 Al at 1.77 and 1.81 Å (146° apart) and 2 Ba at 2.83 and 3.00 Å", "H2, H3, H4 and H5": "1 Al at 1.69 to 1.73 Å and 3 Ba at 2.65 to 3.05 Å"}, "shortest_distances_of_other_pairs_Å": {"Al–Al": 3.42, "Ba–Al": 3.46}, "lowest_mixture_of_other_formulas": [{"formula": "Ba2AlH7", "space_group": "C2/c", "share_of_atoms": 0.714, "formation_energy_eV_per_atom": -0.532, "structure_is_from": "the Materials Project"}, {"formula": "AlH3", "space_group": "R-3c", "share_of_atoms": 0.286, "formation_energy_eV_per_atom": -0.068, "structure_is_from": "the Materials Project"}], "energy_above_that_mixture_meV_per_atom": -42}, "structure": {"cell": {"a": 9.171, "b": 7.039, "c": 5.084}, "sites": [["Ba", "4a", 0.1864, 0.1549, 0], ["Al", "4a", 0.0409, 0.6535, 0.0264], ["H", "4a", 0.0078, 0.5524, 0.3473], ["H", "4a", 0.0781, 0.7865, 0.7534], ["H", "4a", 0.0843, 0.8421, 0.2308], ["H", "4a", 0.1406, 0.3038, 0.5219], ["H", "4a", 0.2062, 0.5436, 0.0408]], "relaxed_in": "r²SCAN", "before_relaxation": {"source": "a calculated one from the Materials Project", "space_group": "Pna2_1", "cell": {"a": 9.232, "b": 7.061, "c": 5.102}, "sites": [["Ba", "4a", 0.1865, 0.155, 0], ["Al", "4a", 0.0402, 0.6532, 0.0253], ["H", "4a", 0.0069, 0.5507, 0.3436], ["H", "4a", 0.0774, 0.7866, 0.7538], ["H", "4a", 0.0826, 0.8418, 0.2289], ["H", "4a", 0.1404, 0.3055, 0.5206], ["H", "4a", 0.2049, 0.5452, 0.0397]]}}, "notes_on_the_results": {"notes": ["Through its 14 H, Ba shares faces with 6 Ba and 2 Al, and edges with 4 Ba and 5 Al. Through its 6 H, Al shares faces with 2 Ba, edges with 5 Ba, and corners with 2 Al (Al–H–Al 146°).", "Learned potentials relaxed some other structures of this formula and put them higher, and DFT didn't calculate them. The nearest are in space groups P2_1 and Pmn2_1, and are estimated to lie about 75 and 75 meV per atom higher.", "The relaxed crystal is itself among the listed phases, one from the Materials Project, and the Materials Project or the COD lists a sample in its space group.", "No moments survive from a start with parallel spins.", "The band gap is indirect, from a point near k = (0, 0, 0.4) to a point near k = (0.47, 0.26, 0.1). The least direct gap lies at a point near k = (0, 0, 0.4). Here k is in the reciprocal axes of the conventional cell."]}, "run_times": {"relaxation_and_ground_state": ["r²SCAN single point (28 atoms, 36 k-points, spin-polarised): 19 s on 4 vCPUs (AMD EPYC).", "r²SCAN single point (28 atoms, 120 k-points): 8 s on 16 vCPUs (AMD EPYC).", "r²SCAN relaxation (28 atoms, 36 k-points, 6 steps): 13 s on 16 vCPUs (AMD EPYC).", "r²SCAN single point with band energies, 3 runs (28 atoms, 36 k-points): from 6 s (bands at 17 k-points) to 9 s (bands at 39 k-points) on 16 vCPUs (AMD EPYC), summing to 23 s.", "Together these used 13 vCPU-minutes."]}}